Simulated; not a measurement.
{"material": "Fm-3m Ag(100) on P-6m2 MoP(10-10)", "family": "joints between two conductors", "design": {"substrate": "MoP", "film": "Ag", "fit": 1}, "method": "One abrupt interface between two stoichiometric slabs in vacuum, at 0 K, with the film strained to the substrate. Indices are on the axes of each space group's standard setting. Each crystal was relaxed beforehand in r²SCAN+rVV10 in VASP. The learned potential PET-MAD ranked its faces and endings, and with D3 chose the arrangement, and but for magnetic metals and some other magnets set the film's thinning and inner displacements and each slab's far face, which DFT holds as they are. r²SCAN+rVV10 in our DFT code (PAW, 480 eV, dipole correction) relaxed up to 6 Å on each side of the interface, and the same atoms of each slab alone, for up to three pairs of endings. The values are those of the pair with the highest work of separation less the cost of its two cuts, which is the potential's less what the bare slabs gain in DFT.", "check_against_measurements": {"summary": "The works were compared with published values for 30 pairs. The 6 pairs of solid elements, whose values rest on estimated surface energies, were 0.27 J/m² off (root mean square), but the 24 of a metal on a carbide, nitride or boride, mostly measured as liquid drops and then raised by 28% (the median by which the solid metals' calculated surface energies exceed their liquids' measured surface tensions), were 1.3 J/m² too high on average, and their differences hardly beat predicting none (1.15 against 1.26 J/m²). The work functions of 41 faces, nearly all of elements, were 0.31 eV off, and 0.11 eV too low on average. Works between other compounds, and the distance, are unchecked. About a fifth of the library was added after this comparison: most of its magnets, ordered alloys and semimetals, every crystal of over 24 atoms, and those with Pr, Nd or a noble gas.", "properties": {"work of separation": {"bar": "missed, with an error in a change of 1.18 J/m², against a bar of 0.45 and 1.44 for predicting no change", "least_change_taken_as_resolved": "1.45 J/m²"}, "contact potential": {"bar": "missed, with an error in a change of 0.41 eV, against a bar of 0.30 and 0.82 for predicting no change", "least_change_taken_as_resolved": "0.45 eV"}}}, "warnings": ["Nothing tests how far the two crystals would react in time, or whether this interface could be grown. Other faces, endings or oxygen contents can give very different values."], "substrate": {"formula": "MoP", "space_group": "P-6m2", "lattice_lengths_A": [3.229, 3.229, 3.18], "face": "(10-10)", "cells_in_the_ending": 1, "outer_planes_before_relaxing": "P, Mo at 0.9 Å, P at 2.8 Å", "on_the_relaxed_bare_face": "each element's outermost atom lies at a depth of 0.0 Å for P and 1.0 Å for Mo", "bare_work_function_eV": 5.4}, "film": {"formula": "Ag", "space_group": "Fm-3m", "lattice_lengths_A": [4.083, 4.083, 4.083], "face": "(100)", "cells_in_the_ending": 1, "outer_planes_before_relaxing": "Ag, Ag at 2.0 Å", "note": "The lattice lengths are the unstrained crystal's, and the bare levels the strained film's.", "bare_work_function_eV": 4.35}, "fit": "5 cells of Ag(100) on 4 of MoP(10-10), with [031] along [0001], in 41.1 Å² and 70 atoms; the film is strained by +0.1% and −1.5% in the plane and +1.0% along its normal", "values": {"work_of_separation_J_per_m2": 1.85, "shortest_distance_across_A": 2.4, "contact_potential_eV": -1.05}, "standard_errors": {}, "definitions": {"work_of_separation_J_per_m2": "The energy to part the interface into two relaxed slabs, with the film still strained.", "shortest_distance_across_A": "The shortest distance between an atom of the substrate and one of the film.", "contact_potential_eV": "The film's work function less the substrate's, on the bare faces that join."}, "search": ["the learned potential PET-MAD, with D3's dispersion, relaxed 32 placings, and has a work of separation of 2.31 J/m² for this one", "MoP ends, before relaxing and in one cell of its face, in P, Mo at 0.9 Å, P at 2.8 Å"], "other_endings": [], "bonding": "shortest distance across 2.40 Å (Ag–P, the film's atom first); contacts within 1.17 times their covalent radii and 0.7 Å of both atoms' shortest: Ag–P 21.9 per nm² at 2.40–2.93 Å, Ag–Mo 7.3 per nm² at 3.22–3.25 Å", "structure": {"cell_A": [[6.36, 0.0, 0.0], [0.0, 6.458, 0.0], [0.0, 0.0, 38.4]], "symbols": "Mo P Mo P Mo P Mo P Mo P Mo P Mo P Mo P Mo P Mo P Mo P Mo P Mo P Mo P Mo P Mo P Mo P Mo P Mo P Mo P Ag Ag Ag Ag Ag Ag Ag Ag Ag Ag Ag Ag Ag Ag Ag Ag Ag Ag Ag Ag Ag Ag Ag Ag Ag Ag Ag Ag Ag Ag", "substrate_atoms": 40, "positions_from_the_learned_potential_A": [[6.36, 3.23, 7.04], [1.59, 1.61, 7.74], [6.36, 1.61, 9.65], [1.59, 0.0, 10.57], [0.0, 3.23, 12.44], [1.59, 1.61, 13.37], [0.0, 1.61, 15.22], [1.59, 0.0, 16.14], [0.01, 6.46, 17.95], [1.59, 1.61, 19.01], [6.36, 6.46, 7.04], [1.59, 4.84, 7.74], [6.36, 4.84, 9.65], [1.59, 3.23, 10.57], [0.0, 6.46, 12.44], [1.59, 4.84, 13.37], [0.0, 4.84, 15.22], [1.59, 3.22, 16.14], [6.36, 3.21, 17.96], [1.58, 4.84, 18.95], [3.18, 3.23, 7.04], [4.77, 1.61, 7.74], [3.18, 1.61, 9.65], [4.77, 0.0, 10.57], [3.18, 3.23, 12.44], [4.77, 1.61, 13.37], [3.18, 1.62, 15.22], [4.77, 6.46, 16.14], [3.18, 0.0, 17.96], [4.77, 1.61, 18.94], [3.18, 6.46, 7.04], [4.77, 4.84, 7.74], [3.18, 4.84, 9.65], [4.77, 3.23, 10.57], [3.18, 6.46, 12.44], [4.77, 4.84, 13.37], [3.18, 4.84, 15.22], [4.77, 3.23, 16.14], [3.17, 3.23, 17.96], [4.78, 4.84, 18.9], [2.8, 5.53, 31.36], [3.43, 1.01, 29.33], [2.8, 5.54, 27.26], [3.43, 1.01, 25.22], [2.77, 5.56, 23.16], [3.42, 1.0, 21.03], [4.07, 2.95, 31.36], [4.71, 4.89, 29.33], [4.07, 2.95, 27.26], [4.71, 4.89, 25.19], [4.06, 2.92, 23.16], [4.7, 4.9, 21.28], [0.25, 4.24, 31.36], [0.89, 6.18, 29.33], [0.26, 4.24, 27.26], [0.89, 6.19, 25.21], [0.29, 4.23, 23.16], [0.87, 6.18, 21.04], [1.52, 1.66, 31.36], [2.16, 3.6, 29.33], [1.53, 1.66, 27.26], [2.17, 3.59, 25.21], [1.53, 1.66, 23.12], [2.19, 3.58, 21.06], [5.34, 0.37, 31.36], [5.98, 2.3, 29.33], [5.35, 0.37, 27.26], [5.98, 2.31, 25.21], [5.35, 0.4, 23.15], [5.99, 2.33, 21.05]], "relaxed_positions_A": [[6.36, 3.23, 7.04], [1.59, 1.61, 7.74], [6.36, 1.61, 9.65], [1.59, 0.0, 10.57], [0.0, 3.23, 12.44], [1.59, 1.61, 13.37], [0.0, 1.61, 15.23], [1.59, 0.0, 16.15], [0.02, 6.45, 17.99], [1.59, 1.61, 19.05], [6.36, 6.46, 7.04], [1.59, 4.84, 7.74], [6.36, 4.84, 9.65], [1.59, 3.23, 10.57], [0.0, 6.46, 12.44], [1.59, 4.84, 13.37], [0.0, 4.84, 15.23], [1.59, 3.23, 16.15], [6.35, 3.21, 17.99], [1.58, 4.84, 18.98], [3.18, 3.23, 7.04], [4.77, 1.61, 7.74], [3.18, 1.61, 9.65], [4.77, 0.0, 10.57], [3.18, 3.23, 12.44], [4.77, 1.61, 13.37], [3.18, 1.61, 15.23], [4.77, 6.46, 16.15], [3.19, 0.02, 17.99], [4.77, 1.61, 18.98], [3.18, 6.46, 7.04], [4.77, 4.84, 7.74], [3.18, 4.84, 9.65], [4.77, 3.23, 10.57], [3.18, 6.46, 12.44], [4.77, 4.84, 13.37], [3.18, 4.84, 15.23], [4.77, 3.23, 16.15], [3.16, 3.23, 17.99], [4.77, 4.84, 18.95], [2.8, 5.53, 31.42], [3.43, 1.01, 29.39], [2.8, 5.54, 27.32], [3.43, 1.01, 25.28], [2.77, 5.55, 23.22], [3.43, 0.99, 21.09], [4.07, 2.95, 31.42], [4.71, 4.89, 29.39], [4.07, 2.95, 27.32], [4.71, 4.89, 25.25], [4.06, 2.92, 23.22], [4.7, 4.89, 21.35], [0.25, 4.24, 31.42], [0.89, 6.18, 29.39], [0.26, 4.24, 27.32], [0.89, 6.19, 25.28], [0.29, 4.23, 23.22], [0.87, 6.19, 21.08], [1.52, 1.66, 31.42], [2.16, 3.6, 29.39], [1.53, 1.66, 27.32], [2.17, 3.59, 25.28], [1.53, 1.66, 23.17], [2.19, 3.57, 21.11], [5.34, 0.37, 31.42], [5.98, 2.3, 29.39], [5.35, 0.37, 27.32], [5.99, 2.31, 25.27], [5.36, 0.4, 23.21], [5.99, 2.34, 21.11]], "largest_force_eV_per_A": 0.02}, "run_times": ["structure search with the learned potential PET-MAD and D3 (70 atoms): 66 s on 16 vCPUs (AMD EPYC).", "r²SCAN+rVV10 relaxation of a slab in our DFT code, 3 runs (30 to 70 atoms): 31 to 222 s each on 16 vCPUs (AMD EPYC).", "r²SCAN+rVV10 single point of a slab in our DFT code, 3 runs (30 to 70 atoms): 33 to 180 s each on 16 vCPUs (AMD EPYC)."]}